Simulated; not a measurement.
{"property": "core-level binding energies and their shifts (XPS)", "surface": "bare TiN(100)", "species": "What this step leaves on the surface.", "step": "Dissociative adsorption, on bare TiN(100): ZnEt₂ dissociates at its bond to Et", "equation": "ZnEt₂ → ZnEt* + Et*", "notation": "A star marks what is bound to the surface. Et is ethyl.", "molecules": ["ZnEt₂, diethylzinc (DEZ)"], "series": ["Core levels after a step on several surfaces: ZnEt₂ dissociates at its bond to Et, changing the surface", "Core levels after a step on bare TiN(100): ZnEt₂ loses one Et after another, the first as it arrives from the gas, changing the number of ligands already lost"], "slab": "The slab was cut from the bulk crystal, with 4 atomic layers. The lowest 2 are held at the bulk's places. Here its cell has 52 Ti, 52 N, Zn, 4 C and 10 H in all, on 1.16 nm², which makes 0.86 of the added species per nm².", "definition": "A binding energy is the energy that takes one electron out of that atom's core shell, with the other electrons relaxed and the nuclei held, as in the main line of an X-ray photoelectron spectrum (XPS). It counts from the Fermi level. For a shift from a gas, the clean face's work function is added. A shift is this line less the other, so that a positive one is a higher binding energy. Its initial-state part is the change in the depth of the shell's Kohn–Sham level without a hole, and its final-state part is the rest, which is negative where the hole is better screened. Satellites, multiplets and vibrations are left out.", "method": "Plane-wave PAW DFT in VASP 6.6.1, in r²SCAN, RPBE and PBEsol, all on that one structure, with a cutoff of 450 eV, real-space projectors, Gaussian smearing of 0.15 eV, a Γ-centred 3×3 mesh, and the Coulomb kernel cut off across the vacuum. The PAW files are Ti_sv, N_GW, Zn, C and H. Each energy is the difference of two self-consistent total energies, with and without the hole (ΔSCF). The hole is spherical and has no spin, and the rest of the core is frozen. The runs have no spin. The electron goes to the Fermi level. Our own classical correction, for a charge and its mirror image with the calculated dipole, takes out the repulsion of the hole's periodic images. Charges are Bader's, from critic2, and count the hole's own. They're only a rough guide to a shift, since a hole makes its atom's basin swell, and the border between two atoms of one element moves easily. So a species' gain of Bader electrons overstates what the hole draws from the slab, most of all where its atom is bonded to the surface. A bond here is a distance within about 0.4 Å of the sum of two covalent radii.", "scale": "The calculation gives only differences, so each functional is made to match one measured line of each element, which no shift depends on: Zn 2p3/2 at 1021.8 eV from the Fermi level in zinc (as given by the X-Ray Data Booklet); C 1s at 290.84 eV in CH4 gas (as given by Wang and Chong, 2025); Ti 2p3/2 at 453.8 eV from the Fermi level in titanium (as given by the X-Ray Data Booklet); N 1s at 405.52 eV in NH3 gas (as given by Jana and Herbert, 2023).", "known_errors": "Our lab check was on faces of metals, clean and with atoms or small molecules. r²SCAN missed 19 measured shifts of the substrate's own top atoms by 0.07 eV on average, or 20% of their mean size (RPBE by 0.06 eV and PBEsol by 0.06 eV), and by 0.1 at most, and had the right sign in 15 of the 15 of 0.2 eV or more. It missed 34 binding energies by 0.20 eV on average, or 0.05% (RPBE by 0.26 eV and PBEsol by 0.27 eV), and by 0.7 at most. In a change of those from one species or surface to another it missed by 0.29 eV, or 23% of the changes' mean size. That met our own marks. It had no case like this one, with such a species on this sort of substrate, so these values' errors may be larger. The scale of Zn and Ti is set in a metallic crystal, and carries over to other materials less well. On such scales r²SCAN's binding energies of gases were off from measurements by -0.1 to +0.1 eV for Sn, -1.2 to -0.3 eV for Ti, -1.1 to -0.3 eV for Cr, +0.3 to +0.4 eV for Fe and +0.2 to +0.9 eV for Co (at most 0.3%), and no other element was tested. A distance between such a line and another element's has that error too, and shifts between like compounds should be surer. On the molecules by which we chose the PAW files, r²SCAN's shifts differed on average from those of all-electron PySCF, whose whole core relaxes, by 0.14 eV for Zn (6%; 3 molecules; 0.29 eV in the final-state part alone), 0.05 eV for C (1%; 10 molecules; 0.03 eV in the final-state part alone), 0.09 eV for Ti (3%; 3 molecules; 0.10 eV in the final-state part alone) and 0.04 eV for N (1%; 8 molecules; 0.02 eV in the final-state part alone). In tests on Al, Cu or Ru, a line moved by 0.02 eV on average and 0.07 at most with the holes twice as far apart, at the same coverage (6 holes, in PBEsol); by 0.01 eV on average and 0.02 at most with a finer k-mesh (6 holes, in PBEsol); by 0.04 eV on average and 0.14 at most with a cutoff of 600 eV and exact projectors (6 holes, in r²SCAN). At the top of a tall species the holes' distance moved one by 0.11 eV. No thicker slab of a metal was tested. No shift of a surface species from a free molecule was checked against measurements, and such a one also has the error of the face's vacuum level. The lines are for this coverage, and include the field of the species in the other cells. In three PBEsol tests outside metals, a quarter of the coverage moved a line by 0.14 to 0.37 eV, or 14 to 27% of the species' change to the vacuum level. A line also depends on its structure: bonds 0.02 Å shorter moved one molecule's Hf 4f by 0.22 eV.", "substrate": {"about": "Its own lines are of a hole in a supercell of 128 atoms of the bulk crystal, at the slab's calculated lattice. The scales' crystals have lattices of their own, so even a pure metal's line can differ a little from the one that sets its scale.", "binding_energy_eV": {"Ti 2p3/2": {"r²SCAN": 454.73, "RPBE": 454.75, "PBEsol": 454.76}, "N 1s": {"r²SCAN": 397.22, "RPBE": 397.22, "PBEsol": 397.43}}, "clean_face's_work_function_eV": {"r²SCAN": 2.71, "RPBE": 2.63, "PBEsol": 2.91}, "work_function_with_the_species_in_r²SCAN_eV": 3.41}, "lines": [{"line": "Zn 2p3/2", "atom": "Zn1", "which_is": "Zn in C2H5Zn, bonded to C, and to 2 Ti of the surface", "atoms_like_it_with_itself": 1, "bond_lengths_ang": {"C": [2.02], "surface Ti": [2.56, 2.89]}, "height_over_the_clean_face's_outermost_heavy_atom_ang": 2.2, "binding_energy_eV": {"r²SCAN": 1021.42, "RPBE": 1021.37, "PBEsol": 1021.34}, "shifts": [{"from": "free ZnEt2's Zn bonded to 2 C", "eV": {"r²SCAN": -4.29, "RPBE": -4.29, "PBEsol": -4.12}, "initial-state_part_in_r²SCAN_eV": -1.46, "final-state_part_in_r²SCAN_eV": -2.83}], "in_r²SCAN": {"bader_charge_without_and_with_the_hole_e": [0.16, 0.44], "species'_gain_of_bader_electrons_with_the_hole": 0.76, "correction_for_the_hole's_images_already_included_eV": -0.01}}, {"line": "C 1s", "atom": "C2", "which_is": "C in C2H5, bonded to 2 H and C, and to Ti of the surface", "atoms_like_it_with_itself": 1, "bond_lengths_ang": {"H": [1.1, 1.1], "C": [1.52], "surface Ti": [2.17]}, "height_over_the_clean_face's_outermost_heavy_atom_ang": 2.3, "binding_energy_eV": {"r²SCAN": 283.24, "RPBE": 283.22, "PBEsol": 283.25}, "shifts": [{"from": "free ZnEt2's C bonded to 2 H, C and Zn", "eV": {"r²SCAN": -3.51, "RPBE": -3.58, "PBEsol": -3.46}, "initial-state_part_in_r²SCAN_eV": -1.24, "final-state_part_in_r²SCAN_eV": -2.27}], "in_r²SCAN": {"bader_charge_without_and_with_the_hole_e": [-0.37, -1.14], "species'_gain_of_bader_electrons_with_the_hole": 0.58, "correction_for_the_hole's_images_already_included_eV": -0.04}}, {"line": "C 1s", "atom": "C3", "which_is": "C in C2H5Zn, bonded to 2 H, C and Zn", "atoms_like_it_with_itself": 1, "bond_lengths_ang": {"H": [1.1, 1.1], "C": [1.53], "Zn": [2.02]}, "height_over_the_clean_face's_outermost_heavy_atom_ang": 2.7, "binding_energy_eV": {"r²SCAN": 283.93, "RPBE": 283.92, "PBEsol": 283.98}, "shifts": [{"from": "free ZnEt2's C bonded to 2 H, C and Zn", "eV": {"r²SCAN": -2.82, "RPBE": -2.89, "PBEsol": -2.73}, "initial-state_part_in_r²SCAN_eV": -0.44, "final-state_part_in_r²SCAN_eV": -2.38}], "in_r²SCAN": {"bader_charge_without_and_with_the_hole_e": [-0.37, -1.13], "species'_gain_of_bader_electrons_with_the_hole": 0.62, "correction_for_the_hole's_images_already_included_eV": -0.04}}, {"line": "C 1s", "atom": "C4", "which_is": "C in C2H5, bonded to 3 H and C", "atoms_like_it_with_itself": 1, "bond_lengths_ang": {"H": [1.09, 1.1, 1.1], "C": [1.52]}, "height_over_the_clean_face's_outermost_heavy_atom_ang": 2.8, "binding_energy_eV": {"r²SCAN": 284.99, "RPBE": 284.94, "PBEsol": 284.85}, "shifts": [{"from": "free ZnEt2's C bonded to 3 H and C", "eV": {"r²SCAN": -2.67, "RPBE": -2.77, "PBEsol": -2.65}, "initial-state_part_in_r²SCAN_eV": -0.6, "final-state_part_in_r²SCAN_eV": -2.07}], "in_r²SCAN": {"bader_charge_without_and_with_the_hole_e": [-0.05, -1.12], "species'_gain_of_bader_electrons_with_the_hole": 0.5, "correction_for_the_hole's_images_already_included_eV": -0.06}}, {"line": "C 1s", "atom": "C5", "which_is": "C in C2H5Zn, bonded to 3 H and C", "atoms_like_it_with_itself": 1, "bond_lengths_ang": {"H": [1.09, 1.1, 1.11], "C": [1.53]}, "height_over_the_clean_face's_outermost_heavy_atom_ang": 3.0, "binding_energy_eV": {"r²SCAN": 285.44, "RPBE": 285.38, "PBEsol": 285.31}, "shifts": [{"from": "free ZnEt2's C bonded to 3 H and C", "eV": {"r²SCAN": -2.22, "RPBE": -2.32, "PBEsol": -2.19}, "initial-state_part_in_r²SCAN_eV": -0.11, "final-state_part_in_r²SCAN_eV": -2.11}], "in_r²SCAN": {"bader_charge_without_and_with_the_hole_e": [0.08, -1.06], "species'_gain_of_bader_electrons_with_the_hole": 0.57, "correction_for_the_hole's_images_already_included_eV": -0.05}}, {"line": "Ti 2p3/2", "atom": "Ti6", "which_is": "surface Ti bonded to 5 N, and to Zn of the species", "atoms_like_it_with_itself": 2, "bond_lengths_ang": {"N": [2.07, 2.07, 2.1, 2.19, 2.19], "species Zn": [2.56]}, "height_over_the_clean_face's_outermost_heavy_atom_ang": 0.0, "binding_energy_eV": {"r²SCAN": 454.75, "RPBE": 454.7, "PBEsol": 454.69}, "shifts": [{"from": "the substrate's own line", "eV": {"r²SCAN": 0.02, "RPBE": -0.05, "PBEsol": -0.07}, "initial-state_part_in_r²SCAN_eV": -0.05, "final-state_part_in_r²SCAN_eV": 0.07}], "in_r²SCAN": {"bader_charge_without_and_with_the_hole_e": [1.74, 1.36], "range_of_the_like_atoms'_initial-state_shifts_from_this_one_eV": [0.0, 0.24], "correction_for_the_hole's_images_already_included_eV": 0.0}}, {"line": "Ti 2p3/2", "atom": "Ti7", "which_is": "surface Ti bonded to 5 N, and to C of the species", "atoms_like_it_with_itself": 1, "bond_lengths_ang": {"N": [2.1, 2.12, 2.13, 2.13, 2.27], "species C": [2.17]}, "height_over_the_clean_face's_outermost_heavy_atom_ang": 0.1, "binding_energy_eV": {"r²SCAN": 455.11, "RPBE": 455.02, "PBEsol": 454.98}, "shifts": [{"from": "the substrate's own line", "eV": {"r²SCAN": 0.38, "RPBE": 0.26, "PBEsol": 0.23}, "initial-state_part_in_r²SCAN_eV": 0.27, "final-state_part_in_r²SCAN_eV": 0.11}], "in_r²SCAN": {"bader_charge_without_and_with_the_hole_e": [1.93, 1.55], "correction_for_the_hole's_images_already_included_eV": 0.0}}], "agreement_of_the_functionals": {"shifts_whose_sign_they_agree_on": 6, "shifts_whose_sign_they_disagree_on": 0, "other_shifts_within_0.1_eV_of_zero_in_one_or_more": 1, "their_mean_span": "0.13 eV, or 6% of the shifts' mean size"}, "clean_face's_top_atoms'_binding_energies_in_r²SCAN_eV": ["Ti bonded to 5 N, 0.2 Å deep: 454.80", "Ti bonded to 6 N, 2.2 Å deep: 454.55"], "structure": {"about": "In Å, with z along the outward normal. The atoms with lines are numbered, and the rest of the species and the slab's nearest atoms follow.", "cell_ang": [[10.77, 0.0, 0.0], [0.0, 10.77, 0.0], [0.0, 0.0, 21.0]], "atoms": ["Zn1 0.00 0.00 0.00", "C2 1.55 -3.48 0.11", "C3 -1.37 -1.39 0.53", "C4 0.60 -4.55 0.63", "C5 -2.70 -0.72 0.85", "Ti6 0.81 1.01 -2.21", "Ti7 1.59 -3.21 -2.04", "H -3.54 -1.42 0.96", "H -2.64 -0.13 1.76", "H -3.01 0.01 0.08", "H -1.53 -2.27 -0.11", "H -0.94 -1.83 1.44", "H 0.81 -5.53 0.17", "H 0.67 -4.72 1.71", "H -0.44 -4.30 0.42", "H 1.31 -2.51 0.56", "H 2.58 -3.71 0.41", "N 0.36 3.03 -2.18", "N 2.85 1.36 -2.18", "N 0.77 0.93 -4.30", "N 1.19 -1.15 -2.18", "N 3.67 -2.79 -2.19", "N 2.02 -5.29 -2.22", "N -0.49 -3.63 -2.21", "N -1.33 0.52 -2.20", "N 1.59 -3.20 -4.31", "Ti -0.92 -1.57 -2.25", "Ti -3.39 0.11 -2.31", "N -2.98 -1.97 -2.20", "Ti -0.06 -5.69 -2.31", "Ti 2.44 3.43 -2.32", "Ti 0.36 3.00 -4.33", "Ti 2.82 1.34 -4.34", "Ti -1.72 2.60 -2.30", "Ti 3.25 -0.72 -2.30", "Ti -1.28 0.52 -4.30", "Ti 4.08 -4.86 -2.32", "Ti 1.17 -1.14 -4.29", "Ti -2.56 -4.05 -2.33", "Ti -0.45 -3.60 -4.32", "Ti 2.00 -5.25 -4.33"]}, "run_times": ["the ground state of a slab in VASP, in PBEsol and then RPBE and then r²SCAN (119 atoms): 2,526 s on 16 vCPUs (AMD EPYC).", "a core hole of a slab in VASP, in PBEsol and then RPBE and then r²SCAN, 7 runs (119 atoms): 2,091 to 4,273 s each on 16 vCPUs (AMD EPYC, Intel Xeon)."]}